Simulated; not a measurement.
{"formula": "Co2Ni3", "space_group": "C2/m", "property": "magnetic ground state among collinear orders", "method": {"name": "r²SCAN", "program": "dft", "known_error": "On metals of V to Ni other than oxides and halides in our tests, it told rightly whether a magnet has a net moment or is an antiferromagnet in 82 of 96, made strong magnets' net moments 14% too large on average, and gave moments to 13 of 22 that have no magnetic order. Its competing phases and elements may have used any of our builds. Put on one zero, their energies agreed within 0.13 meV per atom in nine of ten, but about one magnetic run in fifty ended in another state."}, "notes": ["The moments are spins alone, and a site's is that within a sphere whose radius is about 0.4 of its atom's shortest bond.", "A label such as Co1 counts that element's sites, in the structure's order.", "Moments that are too large can reverse the polarisation's sign, as they do in iron.", "r²SCAN puts the magnetic metals Cr, Fe and Co too low in energy beside many of their compounds, so one that has been made can seem unstable, most of all where that element is among its competing phases.", "In our tests r²SCAN made most magnetic metals' net moments too large, a few by over half. A weak moment can be several times too large, and even a large one may not be real."], "caution": "Some of these results are doubtful; see the notes after them.", "values": {"magnetic_order": "ferromagnetic", "kind_of_order_is_decided_in_this_method": true, "net_moment_μB_per_formula_unit": 5.82, "magnetisation_T": 1.26, "site_moments_μB": {"Co1": 1.97, "Co2": 1.99, "Ni1": 0.76, "Ni2": 0.79, "Ni3": 0.77}, "spin_polarisation_at_fermi_level_percent": -72, "list_of_orders": [{"order": "parallel spins", "energy_meV_per_magnetic_atom": 0}, {"order": "spins opposed in all of the Ni3–Ni3 pairs at 2.30 Å, none of the Co1–Co2 pairs at 2.36 Å, all of the Ni2–Ni2 pairs at 2.39 Å and none of the Co1–Co1 pairs at 2.43 Å (0.4 to 0.7 μB on Ni)", "energy_meV_per_magnetic_atom": 38}, {"order": "spins opposed in none of the Ni3–Ni3 pairs at 2.30 Å, none of the Co1–Co2 pairs at 2.36 Å, all of the Ni2–Ni2 pairs at 2.39 Å and none of the Co1–Co1 pairs at 2.43 Å", "energy_meV_per_magnetic_atom": 61}]}, "measured": ["Measured on Ni0.6Co0.4 (alloy, fcc, Fm-3m): saturation magnetisation 1.16 T."], "structure": {"cell": {"a": 12.399, "b": 2.424, "c": 7.608, "beta": 109.54}, "sites": [["Co", "4i", 0.1929, 0, 0.3607], ["Co", "4i", 0.2902, 0, 0.1424], ["Ni", "4i", 0.0193, 0, 0.7634], ["Ni", "4i", 0.3983, 0, 0.9281], ["Ni", "4i", 0.4023, 0, 0.4623]], "relaxed_in": "r²SCAN", "starting_structure": "a calculated one from the Alexandria database"}, "ground_state": {"method": "r²SCAN", "program": "dft", "energy_above_hull_meV_per_atom": 110}, "notes_on_the_results": {"notes": ["By their coarse meshes of k-points, the list's energies can be several meV off.", "The polarisation is averaged over about 0.1 eV, and is negative since it favours the minority spin.", "Another structure of this formula, one from Alexandria in space group I4/mmm, lies 102 meV per atom below the crystal.", "This is the lowest state found from 47 collinear starts. The list's distances and energies, per Co or Ni atom, are from rougher runs with fewer k-points, on the structure relaxed from parallel spins. With the two compared states relaxed and with the full k-points, the best other state lies 37 meV per Co or Ni atom higher. The list leaves out further states, from +69 up."]}}